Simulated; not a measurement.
{"formula": "CaV2O6", "space_group": "Pmn2_1", "property": "refractive index and optical absorption", "method": {"name": "r²SCAN by independent particles, moved to HSE06's gap, without excitons, local fields, phonons or spin–orbit coupling", "program": "dft", "known_error": "In our tests on 54 crystals with direct gaps over 1.2 eV, it missed the refractive index measured below the gap by 3% on average, while Abbe numbers were about a quarter too high, and absorption near the edge was often only half the measured."}, "notes": ["The onsets share the error of HSE06's gap. In our tests on 25 oxides of early transition metals to which it gave 2 to 4 eV, HSE06 missed the measured gap, mostly an edge of absorption, by 0.4 eV on average, and was usually too wide.", "Coordinates of k are in the reciprocal axes of the conventional cell.", "The remaining notes are on the crystal's structure and ground state.", "In our tests on thirteen oxides of pentavalent V, the gap in r²SCAN was from 13% narrower than the measured one to 30% wider, and more often wider."], "structure": {"cell": {"a": 6.465, "b": 6.108, "c": 6.136}, "sites": [["Ca", "2a", 0, 0.1577, 0], ["V", "4b", 0.2493, 0.7, 0.0089], ["O", "2a", 0, 0.2473, 0.6306], ["O", "2a", 0, 0.7733, 0.1224], ["O", "4b", 0.2429, 0.1303, 0.2984], ["O", "4b", 0.242, 0.45, 0.9119]], "relaxed_in": "r²SCAN", "starting_structure": "a calculated one from the Alexandria database"}, "values": {"refractive_index_at_long_wavelengths": 2.05, "electronic_permittivity": 4.19, "refractive_index_at_589_nm": 2.11, "refractive_index_at_589_nm_by_polarisation": {"along a": 2.08, "along b": 2.24, "along c": 2.02}, "birefringence_at_long_wavelengths": 0.199, "birefringence_at_589_nm": 0.221, "abbe_number": 22, "onset_of_direct_absorption_at_1_per_μm_eV": 4.43, "onset_above_band_gap_eV": 0.47, "onset_of_direct_absorption_at_10_per_μm_eV": 4.65, "direct_absorption_at_589_nm_per_μm": 0, "efficiency_of_an_ideal_solar_cell_0.5_μm_thick_by_direct_absorption_percent": 0.0}, "ground_state": {"method": "r²SCAN", "program": "dft", "energy_above_hull_meV_per_atom": 72, "magnetic_order": "none"}, "notes_on_the_results": {"notes": ["Every transition is moved up by 1.17 eV, which makes the least direct gap 4.01 eV, as in HSE06. The band gap in HSE06 is 3.96 eV, and without phonons nothing is absorbed between the two.", "The transition across r²SCAN's least direct gap, at the zone-boundary point k = (0, 0.5, 0), is forbidden or nearly so: its Kane energy 2|p|²/m is under 0.01 eV. The first transition at that point whose mean Kane energy is 1 eV or more lies 1.70 eV higher.", "Direct absorption that is under 1 per μm, but can still matter in a thick piece, begins at the least direct gap of 4.01 eV.", "Some polarisation reaches 1 per μm at 4.42 eV, and at 4.51 eV all of them do, a spread of 0.09 eV. By axis, it is first reached at 4.42 eV along a, 4.42 eV along b and 4.51 eV along c.", "Up to 11 eV, the mean ε₂, smoothed by 0.1 eV, has peaks of 5.6 at 5.7 eV and 6.5 at 8.7 eV.", "The remaining notes are on the crystal's structure and ground state.", "The crystal lies 72 meV per atom above another structure of this formula, one from the Materials Project in space group C2/m."]}, "run_times": {"this_property": ["HSE06 single point with band energies (18 atoms, 36 k-points, bands at 6 k-points): 19 s on 16 vCPUs (AMD EPYC).", "r²SCAN single point with independent-particle optics (18 atoms, 96 k-points, 48-point k-mesh for the optics, 155 bands, k·p interpolation between the k-points): 1.8 min on 4 vCPUs (AMD EPYC).", "r²SCAN single point with independent-particle optics (18 atoms, 96 k-points, 1 k-point for the optics, 59 empty bands): 43 s on 4 vCPUs (AMD EPYC).", "Together these used 15 vCPU-minutes."]}}